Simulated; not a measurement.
{"film": "amorphous Ga–Zn oxide (Ga:Zn = 1:5)", "defect": "one H in an oxygen vacancy", "method": "Plane-wave PAW DFT in VASP 6.6.1, with the potentials In_d, Ga_d_GW, Zn, O and H, at 450 eV, in a periodic amorphous cell of about 72 metal atoms, made self-consistent at the one k-point (¼, ¼, ¼). Each run begins with a rough one in PBEsol, which in a charged cell gives a BRMIX warning, as it starts from neutral atoms. Every run is a single point at a structure that r²SCAN relaxed in our DFT code, in a cell that a learned potential had quenched. A defect's structure is a minimum from a search about one site. It needn't be the lowest there, nor its charge the stable one. The cell has one defect for about 100 O, and a uniform background cancels any charge. Its O are matched to the perfect film's by the least movement, which also names any vacant site, and a distance from the defect is from the nearest of that site and its H. r²SCAN and LAK are meta-GGAs, and HSE06 is a screened hybrid. A shift is a core electron's binding energy, as XPS sees it, less its element's mean in the perfect cell. An initial-state shift has no hole, and is that of the depth of r²SCAN's 1s level, for the metals too. A shift with the hole comes from the cost in total energy of taking an electron from one atom's O 1s, In 3d, Ga 2p or Zn 2p shell and out of the cell, while the valence electrons relax, without spin, and the atoms and the other core electrons are held. That cost less the 1s level's depth is set against its mean over eight O, or two atoms of that metal, drawn at random from the perfect cell, and the difference is added to the initial-state shift. A defect's cell is aligned with the perfect one on the levels of the half of the atoms that lie furthest from the defect. The atoms described are any hydroxyl's O, the nearest metal to any H on metal and, where electrons are trapped, the nearby metal or pair of metals whose spheres gain most s electrons in r²SCAN. Beside an H, those must also match the metals that hold the electrons in our DFT code. If that leaves no O or no metal, the most changed one is added, which is that within 4 Å whose 1s level the defect moves most, up or down. In, Ga and Zn count as bonded to O within 2.65, 2.35 and 2.5 Å, and to H within 2.45, 2.2 and 2.25, and H to O within 1.3.", "film's_making": "The film is modelled by 7 cubic, periodic and stoichiometric cells of 150 atoms, with no surface and no hydrogen of their own. A learned potential cooled each from a melt, at 30 K/ps from 1,900 to 700 K, at no pressure. Most compositions were cooled more slowly, but those like this one then tend to crystallise. 1 more of this film's cells was dropped for beginning to crystallise. r²SCAN relaxed the cells to zero pressure, though a cube keeps a shear stress of about 1 GPa, and aged them: it put a vacancy (neutral, and +2) or a proton at each O, or a hydride beside each metal atom, relaxed, undid that and relaxed again, and kept any form that was over 0.04 eV lower with no O–O or metal–metal bond. A wider search can still find lower ones. A sputtered or ALD film isn't made so, and its structure may differ.", "known_errors": "An initial-state shift can have the wrong sign beside a defect: in our first 450 or so defects, r²SCAN's hole added 0.4 to 1.0 eV at a hydroxyl, and took 0.3 to 1.0 eV from a metal with trapped electrons, 0.2 ± 0.1 from a hydride's metal and 0.1 ± 0.2 from an O beside a vacancy. Beside a charged defect that was alone, with no free carriers, the shifts would be roughly 0.2 eV higher for each positive charge and lower for each negative one, which can be 100% of them, and that isn't added. The few drawn atoms leave the zero of the shifts with a hole unsure by about 0.04 eV, or 8% of a shift of 0.5 eV. In five defects' cells, a cutoff of 600 eV or four k-points moved r²SCAN's shifts by at most 0.01 eV, or 2% of their mean size. Between gases, such shifts were within about 5% of those of PySCF with all electrons, though each metal had only two or three gases. No larger cell was tried, and no second code has repeated a film.", "lab_check": "Against hydroxyls' measured O 1s shifts in eight crystalline hydroxides and oxyhydroxides, r²SCAN's were 14% (0.16 eV) off on average, mostly too small, which passes our bar of 25%. LAK's and HSE06's were 12% off. In amorphous InGaZnO₄, ZnGa₂O₄ and ZnAl₂O₄, seven separations of O 1s from a metal's line, less the same in that metal's own oxide, were 92% (0.23 eV) off in r²SCAN, which misses that bar, though the sources themselves scatter by 0.1 to 0.3 eV. The shifts of metal–metal bonds in GaSe and InSe had the right sign and were 33% too small, but are too few for a test. No shift at a vacancy or a hydride was checked.", "series": "XPS shifts: single H atoms in oxygen vacancies in amorphous Ga–Zn oxide (Ga:Zn = 1:5)", "cell": {"name": "cell 6, site 91", "atoms_with_no_defect": "Ga12 Zn60 O78", "side_Å": 12.24, "film's_density_g/cm³": 5.27}, "charge": "−1", "hydrogen_is": "H on metal", "metals_about_the_vacant_site_in_the_perfect_film": "GaZn2", "atoms_within_4_Å_of_the_defect_or_described_below,_by_their_numbers_in_this_cell,_xyz_in_Å": "the vacant site: 0.06 1.35 2.21; H 149: 0.00 0.00 0.00; Zn 49: -0.55 2.31 3.06; Zn 44: 0.86 1.25 0.91; Zn 41: -1.40 0.72 1.31; Zn 31: 0.69 -1.46 -1.09; O 91: 2.37 0.64 2.14; Zn 19: 0.07 -1.55 1.87; Ga 7: 1.66 0.45 3.85; O 110: 0.96 2.03 4.48; O 89: 1.62 -1.84 0.70; O 114: 1.68 2.06 -0.63; O 144: -1.10 -2.27 -1.05; O 87: 0.48 -0.95 3.78; O 134: -2.07 1.33 4.11; O 127: -1.87 -1.07 1.88; O 131: -2.65 1.20 -0.11; O 108: -0.07 4.20 3.20; Ga 5: -2.05 1.25 -1.91; O 103: 0.96 -0.35 -2.91; Zn 66: -1.15 -0.32 4.66; O 98: -0.53 2.22 -2.25; Zn 39: 1.30 1.54 -2.60; Zn 23: -2.37 -2.27 0.34; Zn 16: 3.25 -0.80 0.99; Zn 36: 0.39 3.49 -0.96; O 78: -2.98 3.44 2.41; O 142: -2.29 -0.27 -2.93; Zn 60: 3.75 1.95 2.59; Zn 67: 1.65 4.04 4.45; O 106: 2.34 -2.41 -1.92; Zn 37: -2.89 3.21 0.44", "about_this_form": ["A wider search in r²SCAN has since found a lower form at this site and charge.", "In r²SCAN this form's highest filled level lies over the conduction edge or within 0.3 eV of it, so in a larger cell the band may take its electrons.", "Its H is bonded as at charge +1, and metals nearby trap the two further electrons. Except in Ga-rich films with no In, such forms nearly always lie over their site's form at +1 in HSE06, even with the Fermi level at the conduction edge."], "atoms": [{"line": "O 1s of atom 91", "is": "the most changed O within 4 Å", "neighbours_(and_how_many_O_each_metal_has)": "Ga at 1.86 Å (4 O), Zn at 1.96 Å (4 O), Zn at 2.04 Å (4 O), Zn at 2.05 Å (2 O)", "from_the_defect_Å": 2.43, "in_the_perfect_film": "Ga at 1.85 Å (5 O), Zn at 1.89 Å (4 O), Zn at 1.97 Å (4 O), Zn at 2.14 Å (4 O)", "moved_from_there_Å": 0.28, "initial-state_shift_in_r²SCAN_eV": 0.92, "of_which_the_change_from_the_perfect_film_eV": 0.8, "shift_with_the_hole_eV": {"r²SCAN": 0.93, "LAK": 0.93, "HSE06": 0.96}}, {"line": "Zn 2p of atom 44", "is": "the nearest metal to an H on metal", "neighbours": "O at 1.92 and 2.05 Å; H at 1.77 Å; nearest metal Zn at 2.35 Å", "from_the_defect_Å": 1.53, "in_the_perfect_film": "O at 1.87, 1.88, 2.01 and 2.14 Å; nearest metal Zn at 2.76 Å", "moved_from_there_Å": 0.44, "initial-state_shift_in_r²SCAN_eV": 1.27, "of_which_the_change_from_the_perfect_film_eV": 1.23, "shift_with_the_hole_eV": {"r²SCAN": 0.41, "LAK": 0.37, "HSE06": 0.39}}, {"line": "Zn 2p of atom 41", "is": "a metal with a share of the trapped electrons", "neighbours": "O at 1.93 and 1.96 Å; H at 2.05 Å; nearest metal Zn at 2.35 Å", "from_the_defect_Å": 1.82, "in_the_perfect_film": "O at 1.90, 1.95, 2.07 and 2.16 Å; nearest metal Zn at 2.75 Å", "moved_from_there_Å": 0.74, "s_electrons_gained_in_r²SCAN": 0.12, "initial-state_shift_in_r²SCAN_eV": 1.13, "of_which_the_change_from_the_perfect_film_eV": 1.01, "shift_with_the_hole_eV": {"r²SCAN": 0.29, "LAK": 0.24, "HSE06": 0.25}}], "other_atoms_within_4_Å": {"columns": "the atom (and its neighbours), its distance from the defect in Å, its initial-state shift in r²SCAN, and the change in that from the perfect film, in eV", "rows": ["Zn 49 (3 O, was 4 O) 1.43 0.43 0.74", "Zn 31 (4 O and 1 H, was 4 O) 1.95 -0.10 0.07", "Zn 19 (4 O) 2.43 0.10 0.19", "Ga 7 (4 O, was 5 O) 2.47 0.55 0.47", "O 110 (GaZn3) 2.55 0.01 0.18", "O 89 (Zn4) 2.55 -0.37 -0.35", "O 114 (Zn4) 2.73 -0.02 -0.19", "O 144 (Zn3) 2.73 -0.62 -0.21", "O 87 (GaZn3) 2.82 0.44 0.27", "O 134 (Zn4, was Zn5) 2.85 -0.14 -0.32", "O 127 (Zn4) 2.86 0.02 0.09", "O 131 (GaZn3) 2.91 0.59 0.02", "O 108 (Zn4, was Zn5) 3.02 -0.53 -0.04", "Ga 5 (4 O) 3.07 -0.07 -0.10", "O 103 (Zn4) 3.08 0.08 -0.11", "Zn 66 (4 O) 3.20 -0.28 -0.14", "O 98 (GaZn3) 3.21 -0.49 -0.04", "Zn 39 (4 O) 3.28 -0.20 0.04", "Zn 23 (4 O) 3.30 -0.01 0.03", "Zn 16 (4 O) 3.49 0.34 -0.10", "Zn 36 (4 O) 3.64 -0.01 -0.03", "O 78 (Zn4) 3.69 -0.28 0.01", "O 142 (GaZn3) 3.73 0.34 -0.07", "Zn 60 (4 O) 3.76 0.05 0.27", "Zn 67 (5 O) 3.85 -0.12 -0.17", "O 106 (GaZn3) 3.87 -0.09 -0.23", "Zn 37 (4 O) 3.91 0.09 0.02"]}, "initial-state_shifts_in_r²SCAN_of_the_cell's_77_O": {"mean_change_from_the_perfect_film_of_the_15_within_4_Å_eV": -0.01, "greatest_eV": {"here": 0.95, "at_the_same_sites_in_the_perfect_film": 0.97}, "number_over_+0.8_eV": {"here": 3, "at_the_same_sites_in_the_perfect_film": 1}}, "rough_addition_to_the_shifts_beside_the_defect_if_it_were_alone,_with_no_background_or_free_carriers,_as_a_point_charge_in_the_film's_calculated_static_permittivity_eV": -0.25, "mean_seconds_for_one_hole_on_16_vCPUs,_with_the_last_two_starting_from_r²SCAN's_orbitals": {"the start in PBEsol": 175, "r²SCAN": 223, "LAK": 366, "HSE06": 2118}, "run_times": ["r²SCAN ground state, with core levels and field gradients, in VASP, 2 runs (150 atoms): 447 to 452 s each on 16 vCPUs (AMD EPYC).", "single points with a core hole in r²SCAN, then LAK, then HSE06, in VASP, 3 runs (150 atoms): 2,441 to 3,346 s each on 16 vCPUs (AMD EPYC, Intel Xeon).", "LAK ground state, with core levels and field gradients, in VASP (150 atoms): 429 s on 16 vCPUs (AMD EPYC).", "HSE06 ground state, with core levels and field gradients, in VASP (150 atoms): 3,089 s on 16 vCPUs (AMD EPYC)."]}